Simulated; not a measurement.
{"formula": "Ca3Ir4Sn4", "space_group": "I-43m", "property": "plasma frequency and Fermi velocity", "method": {"name": "r²SCAN", "program": "The DFT code and BoltzTraP2 26.3.1", "known_error": "In our tests on 28 metals, its plasma frequencies missed the measured ones by 13% in the median and were mostly too high, most of all in the magnets Fe and FeSn, at 1.7 and 2.6 times the measured."}, "notes": ["BoltzTraP2 interpolated the bands from 84 irreducible k-points. The sums over the Fermi surface are at 300 K, without spin–orbit coupling. The plasma frequency is Drude's, unscreened. All electrons are taken to have one mean free path λ, which isn't calculated. Correlations that make electrons heavier are left out."], "values": {"plasma_frequency_eV": 2.12, "rms_fermi_velocity_1e5_m_per_s": 2.32, "resistivity_times_mean_free_path_1e-16_ohm_m2": 30.2}, "structure": {"cell": {"a": 8.005}, "sites": [["Ca", "6b", 0, 0.5, 0.5], ["Ir", "8c", 0.126, 0.126, 0.126], ["Sn", "8c", 0.3075, 0.3075, 0.3075]], "relaxed_in": "r²SCAN", "starting_structure": "a calculated one from the Alexandria database"}, "ground_state": {"method": "r²SCAN", "program": "dft", "energy_above_hull_meV_per_atom": 47, "magnetic_order": "none"}, "notes_on_the_results": {"notes": ["On their own k-mesh, these sums have 0.75 states per eV and atom at the Fermi level."]}, "run_times": {"this_property": ["r²SCAN single point with band energies, 2 runs (11 atoms, 6×6×6 k-mesh): 17 s (bands at 20 k-points) and 25 s (bands at 47 k-points) on 4 vCPUs (AMD EPYC).", "r²SCAN single point with band energies, 3 runs (11 atoms, 6×6×6 k-mesh): from 11 s (bands at 84 k-points) to 46 s (bands at 320 k-points) on 16 vCPUs (AMD EPYC), summing to 93 s.", "BoltzTraP2, band interpolation and Boltzmann transport, 3 runs (11 atoms, 4 bands): from 2 s (20 irreducible k-points) to 3 s (84 irreducible k-points) on 4 vCPUs (Intel Xeon), summing to 8 s.", "Together these used 28 vCPU-minutes."]}}